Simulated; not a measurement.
{"series": "Capture at the levels of Al_Zr–H_i in Hf₀.₅Zr₀.₅O₂ in hafnia's polar orthorhombic form, with Hf and Zr in alternate (001) planes", "what_changes": "the charge", "about": "These values are gathered from the members' own records, and the series may have further members that aren't given here. A pair of members is compared in the methods that have both. The methods disagree on it if two put it in opposite orders, each by more than any stated margin, and it's otherwise too close to tell if one is within that margin. Signs are counted likewise. A percentage is null where the mean size is within the margin. Agreement between methods doesn't show that they're right.", "quantities": [{"quantity": "the level above the valence band, in eV", "methods_and_checks": ["DFT, in supercells of 120 to 224 sites, with the screened hybrid HSE06, r²SCAN with 1/ε∞ of exact exchange (DD-r²SCAN), the middle-range hybrid HISS and plain r²SCAN. Each has its own band edges and its own curves, along the line between the two charges' minima. A small v is a vacancy. HSE06's levels passed their lab check, missing 55 measured ones, mostly in Si, Ge and GaN, by 0.13 eV on average (10% of the gap), while HISS's and r²SCAN's failed it. HSE06's differences within a host missed by 0.14 eV, nearly their own mean size, its only three in oxides were about 0.4 eV too shallow, and no gate oxide or silicon nitride was checked."], "members": [{"member": "(+1/0)", "note": "Its own record has further notes. It's outside the gap in r²SCAN. The search for starts, in HSE06 or r²SCAN, met a state well under its own lowest Al_Zr–H_i(+1), at this charge or another, in which the host had rearranged further or another defect had formed. That state wasn't taken as a start.", "HSE06": 0.51}, {"member": "(0/-1)", "note": "-1 is never the stable charge. It's outside the gap in r²SCAN.", "HSE06": 5.38, "DD-r²SCAN": 5.77, "HISS": 6.06, "r²SCAN": 4.53}]}, {"quantity": "the mean of the two charges' relaxation energies, in eV", "methods_and_checks": ["DFT, in supercells of 120 to 224 sites, with the screened hybrid HSE06, r²SCAN with 1/ε∞ of exact exchange (DD-r²SCAN), the middle-range hybrid HISS and plain r²SCAN. Each has its own band edges and its own curves, along the line between the two charges' minima. A small v is a vacancy. These missed their lab check: 20 in HSE06, mostly in GaN, were too large by 0.17 eV on average (53% of their mean), as an offset and not a factor, though changes within a host were good to 28%."], "members": [{"member": "(+1/0)", "note": "Its own record has further notes. HSE06's and r²SCAN's rest on an extended curve.", "HSE06": 1.47}, {"member": "(0/-1)", "note": "-1 is never the stable charge. HSE06's, DD-r²SCAN's, HISS's and r²SCAN's rest on an extended curve.", "HSE06": 1.01, "DD-r²SCAN": 1.06, "HISS": 1.05}]}, {"quantity": "the classical barrier to capturing an electron, in eV, where the level is in the gap and the curves give one under 2.5", "methods_and_checks": ["DFT, in supercells of 120 to 224 sites, with the screened hybrid HSE06, r²SCAN with 1/ε∞ of exact exchange (DD-r²SCAN), the middle-range hybrid HISS and plain r²SCAN. Each has its own band edges and its own curves, along the line between the two charges' minima. A small v is a vacancy. These missed their lab check: half of 16 in HSE06 were 0.12 to 2.3 eV where the measured activation energy is under 0.09, so a high one doesn't show that the real capture is slow."], "members": [{"member": "(+1/0)", "note": "Its own record has further notes."}, {"member": "(0/-1)", "note": "-1 is never the stable charge. HSE06's and DD-r²SCAN's rest on an extended curve.", "DD-r²SCAN": 0.05, "HISS": 0.09}]}]}